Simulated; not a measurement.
{"formula": "Mg2IrAg", "space_group": "P4/mmm", "property": "optical response and colour of a metal", "method": {"name": "r²SCAN", "program": "dft", "known_error": "In our tests on 21 metals, its reflectance near 633 nm missed the measured one by 4 percentage points in the median, but by 19 to 28 in copper, TiN and AuAl₂, and in an earlier test by 38 in VN."}, "notes": ["The spectrum is that of independent particles, without local fields or spin–orbit coupling. The free electrons' damping isn't calculated, but taken as 0.1 eV. The transitions between bands are smeared by 0.1 eV, and their lifetimes, which would smooth peaks and dips, are left out.", "A reflectance is a flat surface's at normal incidence, and the colour is that of its mirror reflection in daylight. They and ε are means over polarisations. The film is free-standing and has that mean ε, and the sunlight is AM1.5G. The sphere is far smaller than the wavelength, and a value for a range is a mean over photon energy. The dip is the lowest clear local minimum from 390 to 750 nm, and its place is only rough.", "r²SCAN puts the filled d bands of Ag too high, so any transitions from them begin too low, in a true metal by some tenths of an eV.", "The lowest plasmon is taken as the first energy at which ε₁ rises through zero with an ε₂ under 2, or under 5 if that zero is sharp. The strongest peak of energy loss can lie far higher. Over 8 eV ε₁ often grazes zero, so the plasmon can be many eV wide, and another zero could have counted. Its energy hasn't been tested against measurement."], "caution": "The crystal's structure or ground state is in some doubt; see the notes after the results.", "values": {"unscreened_plasma_energy_of_free_electrons_eV": 6.03, "least_unscreened_plasma_energy_over_polarisations_eV": 5.68, "polarisation_of_plasmon_and_onset": "along c", "lowest_plasmon_eV": 14.0, "interband_onset_eV": null, "reflectance_percent": {"450 nm": 50, "550 nm": 63, "633 nm": 67, "650 nm": 67}, "permittivity_at_633_nm": {"ε1": -10, "ε2": 18}, "dip_in_reflectance": {"wavelength_nm": 430, "reflectance_percent": 49}, "interband_ε2": {"0.5 eV": 39, "0.75 eV": 37, "1 eV": 32, "1.25 eV": 21, "1.5 eV": 19, "2 eV": 17, "3 eV": 11, "5 eV": 4.0}, "plasmonic_quality_−ε1/ε2_at_633_nm": 0.56, "colour_CIELAB": {"L*": 83, "a*": 1, "b*": 12, "C*": 12}, "sunlight_absorbed_by_an_opaque_piece_percent": 33, "daylight_through_a_10_nm_film_percent": 31, "width_of_hyperbolic_range_eV": 0.0, "absorption_of_a_small_sphere_in_water_um2_per_um3": {"400 to 700 nm": 21, "700 to 1350 nm": 4.8}, "mean_interband_ε2_from_800_to_2500_nm": 29}, "structure": {"cell": {"a": 3.166, "c": 6.499}, "sites": [["Mg", "2g", 0, 0, 0.2245], ["Ir", "1c", 0.5, 0.5, 0], ["Ag", "1d", 0.5, 0.5, 0.5]], "relaxed_in": "r²SCAN", "starting_structure": "a calculated one from the Open Quantum Materials Database"}, "ground_state": {"method": "r²SCAN", "program": "dft", "energy_above_hull_meV_per_atom": 0, "magnetic_order": "none"}, "notes_on_the_results": {"notes": ["The free electrons' plasma energy is 6.03 eV (5.7 across c and 6.7 along c). The plasmon is given for light polarised along c, where the crystal conducts best. That polarisation's ε₁ first rises through zero at 7.90 eV, but with an ε₂ of 2.3 that is too damped to count as a plasmon. With such a loss a zero counts only if its width is under a fifth of its energy, and this one's width is 3.06 eV. The lowest zero that is sharp, or has little loss, is the plasmon at 14.00 eV.", "Up to 8 eV, the mean ε₂ of the transitions between bands has a local peak of 40 at 0.6 eV. For light polarised along c, the ε₂ of the transitions between bands is already over 1 at 0.3 eV, the lowest energy that is looked at, so no onset is given. A clear window, in which it stays under 1 just above the plasmon, is looked for only where the plasmon lies under 5 eV.", "At 633 nm, depending on the polarisation, it reflects 64% across c and 73% along c, a contrast of 9 points.", "The absorption of a small sphere of it in water has no strong, clear peak between 0.5 and 5 eV, but rises to 113 μm² per μm³ by 5 eV. The sphere's plasmon needs ε₁ near −3.5 and a small ε₂.", "From 7.30 eV to 7.90 eV, ε₁ is negative for one polarisation and positive for another, and that is the widest of several such stretches. But to count as hyperbolic it has to be larger in size than ε₂ in both, and no such range is 0.05 eV wide. Within that stretch it comes nearest at 7.56 eV, where ε is 0.17 + 3.1i across c and −0.28 + 2.8i along c.", "The remaining notes are on the crystal's structure and ground state.", "Learned potentials relaxed some other structures of this formula and put them higher, and DFT didn't calculate them, so one may still be lower."]}, "run_times": {"this_property": ["r²SCAN single point with independent-particle optics (4 atoms, 968 k-points, 484-point k-mesh for the optics, 55 bands, k·p interpolation between the k-points): 26 s on 4 vCPUs (AMD EPYC)."]}}